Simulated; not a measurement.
{"formula": "Mg13Ir3", "space_group": "R-3c", "property": "surface energy and work function", "of": {"face": "(1 0 -1 1)", "terminations": ["half a plane of Mg, with Mg at 0.16 Å, Ir at 0.29 Å, 3 Mg at 0.85 Å, Ir at 1.41 Å, Mg at 1.55 Å, 2 Mg at 1.68 Å, Mg at 2.46 Å, Mg2Ir at 2.65 Å, Mg at 2.85 Å and 2 Mg at 3.63 Å beneath it as cut", "half a plane of Mg, with Mg at 0.81 Å, Mg2Ir at 1.00 Å, Mg at 1.20 Å, 2 Mg at 1.98 Å, Mg at 2.11 Å, Ir at 2.24 Å, 3 Mg at 2.80 Å, Ir at 3.37 Å, Mg at 3.50 Å and 2 Mg at 3.63 Å beneath it as cut"]}, "method": {"name": "r²SCAN on a slab", "program": "dft", "known_error": "In our r²SCAN tests, work functions were 0.2 eV too low on average and up to 0.7 (37 faces of 16 crystals), and five elements' mean surface energies within 21% of measurement; compounds' are untested."}, "notes": ["The surface stress is rough: in our test on one face of a metal, it went from 0.8 to 1.9 N/m with the mesh and the thickness.", "The cut leaves half of one plane on each side, and a face that ends in a whole plane can have very different values.", "The cut breaks 26.6 Mg–Mg (2.91 to 3.19 Å) and 11.6 Mg–Ir (2.69 to 2.82 Å) bonds per nm², for the two new faces together.", "The slab's two sides differ, so its energy and stress are their means, and any pair of numbers is in the order of the terminations.", "The slab is bare and stoichiometric. A learned potential (PET-OMat) chose its cut and starting positions, from which r²SCAN relaxed it, with its middle held. A reconstruction may have been missed, and no other thickness was tried.", "The values leave out spin–orbit coupling."], "values": {"mean_surface_energy_J_per_m2": 1.09, "work_function_eV": [3.65, 3.48], "mean_tensile_surface_stress_averaged_over_directions_N_per_m": 0.8, "outer_atoms_move_out_from_slab_middle_A": [{"Mg": 0.14}, {"Mg": -0.16}]}, "structure": {"cell": {"a": 15.983, "c": 8.436}, "sites": [["Mg", "6a", 0, 0, 0.25], ["Mg", "18d", 0.5, 0, 0], ["Mg", "18e", 0.3686, 0, 0.25], ["Mg", "36f", 0.0318, 0.1757, 0.0789], ["Ir", "18e", 0.8279, 0, 0.25]], "relaxed_in": "r²SCAN", "starting_structure": "a measured one from the Crystallography Open Database", "slab": {"atoms": 64, "thickness_A": 14.4, "surface_cell": {"a": 9.65, "b": 9.65, "gamma": 111.9}}}, "ground_state": {"method": "r²SCAN", "program": "dft", "energy_above_hull_meV_per_atom": 20, "magnetic_order": "none"}, "notes_on_the_results": {"notes": ["Another cut of this face gives 1.06 J/m², as the mean of its two sides."]}, "run_times": {"this_property": ["The learned potential PET-OMat, first guess at the structure, which DFT may not use (32 atoms): 10 s on 4 vCPUs (AMD EPYC).", "The learned potential PET-OMat, screening and relaxations of candidate slabs, 4 runs: from 82 s (at most 112 atoms, 1 face) to 6.5 min (at most 112 atoms, 7 faces) on 16 vCPUs (AMD EPYC), summing to 15 min.", "r²SCAN relaxation in a fixed cell, 6 runs (cell with vacuum): from 2.0 min (64 atoms, 16 k-points, 4 steps) to 5.4 min (96 atoms, 12 k-points, 10 steps) on 16 vCPUs (AMD EPYC), summing to 19 min.", "r²SCAN single point, 9 runs: from 54 s (32 atoms, 324 k-points) to 3.4 min (32 atoms, 408 k-points) on 16 vCPUs (AMD EPYC), summing to 19 min.", "Together these used 14 vCPU-hours.", "These runs were for 6 cuts of its faces together."]}}